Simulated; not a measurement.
{"formula": "Hf3Ni2Pt2As4", "space_group": "Pm", "property": "electric field gradients and quadrupole couplings", "method": {"name": "r²SCAN", "program": "our DFT code", "known_error": "In our tests on 74 crystals, 83 quadrupole couplings of various elements lay typically 10% from the measured ones, and within 25% four times in five, though small ones can be far off."}, "notes": ["The gradients are for atoms at rest. Vzz is the tensor's principal value of largest size. A coupling is the size of eQVzz/h, for the isotope's tabulated quadrupole moment Q (Stone, IAEA, INDC(NDS)-0833, 2021). A site's number counts its element's sites in the structure's order.", "Spin–orbit coupling is left out, which can move the gradients at and beside Hf and Pt. In our tests it moved some heavy elements' by next to nothing, and Bi's in Bi₂Se₃ by over half."], "caution": "Some of these results are doubtful; see the notes after them.", "values": {"sites": {"Hf1": {"Vzz_1e21_V_per_m2": -8.98, "asymmetry": 0.72, "isotope": "177Hf", "quadrupole_coupling_size_MHz": 731, "highest_NQR_line_MHz": 148}, "Hf2": {"Vzz_1e21_V_per_m2": -4.38, "asymmetry": 0.65, "isotope": "177Hf", "quadrupole_coupling_size_MHz": 357, "highest_NQR_line_MHz": 73.1}, "Hf3": {"Vzz_1e21_V_per_m2": 10.4, "asymmetry": 0.84, "isotope": "177Hf", "quadrupole_coupling_size_MHz": 850, "highest_NQR_line_MHz": 168}, "Ni1": {"Vzz_1e21_V_per_m2": -2.25, "asymmetry": 0.5, "isotope": "61Ni", "quadrupole_coupling_size_MHz": 8.8, "highest_NQR_line_MHz": 4.58}, "Ni2": {"Vzz_1e21_V_per_m2": 2.99, "asymmetry": 0.1, "isotope": "61Ni", "quadrupole_coupling_size_MHz": 11.7, "highest_NQR_line_MHz": 5.87}, "Pt1": {"Vzz_1e21_V_per_m2": null}, "Pt2": {"Vzz_1e21_V_per_m2": null}, "As1": {"Vzz_1e21_V_per_m2": -1.6, "asymmetry": 0.01, "Vzz_axis": "along a (towards a neighbouring Pt)", "isotope": "75As", "quadrupole_coupling_size_MHz": 12.0, "highest_NQR_line_MHz": 6.0}, "As2": {"Vzz_1e21_V_per_m2": 12.9, "asymmetry": 0.78, "Vzz_axis": "at 54° to its shortest bond (to Ni)", "isotope": "75As", "quadrupole_coupling_size_MHz": 97.1, "highest_NQR_line_MHz": 53.2}, "As3": {"Vzz_1e21_V_per_m2": 17.1, "asymmetry": 0.09, "Vzz_axis": "at 63° to its shortest bond (to Ni)", "isotope": "75As", "quadrupole_coupling_size_MHz": 129, "highest_NQR_line_MHz": 64.5}, "As4": {"Vzz_1e21_V_per_m2": 9.76, "asymmetry": 0.72, "Vzz_axis": "towards a neighbouring Ni", "isotope": "75As", "quadrupole_coupling_size_MHz": 73.4, "highest_NQR_line_MHz": 39.7}}}, "structure": {"cell": {"a": 6.517, "b": 3.866, "c": 7.412, "beta": 89.81}, "sites": [["Hf", "1a", 0, 0, 0], ["Hf", "1a", 0.4828, 0, 0.8758], ["Hf", "1b", 0.5551, 0.5, 0.5003], ["Ni", "1a", 0.3953, 0, 0.2411], ["Ni", "1b", 0.6317, 0.5, 0.1371], ["Pt", "1a", 0.8537, 0, 0.6119], ["Pt", "1b", 0.2037, 0.5, 0.7525], ["As", "1a", 0.2476, 0, 0.5334], ["As", "1a", 0.7689, 0, 0.288], ["As", "1b", 0.2656, 0.5, 0.1042], ["As", "1b", 0.7721, 0.5, 0.8384]], "relaxed_in": "r²SCAN", "starting_structure": "a calculated one from the Open Quantum Materials Database"}, "ground_state": {"method": "r²SCAN", "program": "our DFT code", "energy_above_hull_meV_per_atom": 79, "magnetic_order": "none"}, "notes_on_the_results": {"notes": ["In 10²¹ V/m², Vzz comes out as +11.7 (asymmetry 0.92) at Pt1 and +15.8 (asymmetry 0.18) at Pt2. That isn't given as a value, since it's what is left of large parts that cancel, on which our codes have disagreed.", "By Löwdin's projections, As2's p orbital along the axis of Vzz holds 1.17 electrons, and the two across it 1.32 each on average; As3's p orbital along the axis of Vzz holds 1.14 electrons, and the two across it 1.32 each on average; As4's p orbital along the axis of Vzz holds 1.25 electrons, and the two across it 1.30 each on average. These counts move charge from anions to cations, so they compare only between sites with like neighbours, and to about 0.03 electron. In our tests an imbalance of under 0.2 electron followed the gradient poorly.", "The gradient at Ni1 and Ni2 is less sure than the known error says. In our repeats of gradients over 0.3 × 10²¹ V/m² that passed our other checks, our DFT code's and VASP's sizes differed by over a quarter at 17 of 48 sites of Ni and 12 of 44 of Ir, against 4% of all others.", "At Hf1, Hf2, Hf3, Ni1 and Ni2, a coarser mesh of k-points may change the gradient by up to a quarter, or by 0.04 × 10²¹ V/m² where it is small.", "Where the asymmetry is near 1, Vzz's sign and axis say little."]}, "run_times": {"this_property": ["Our DFT code, r²SCAN single point with electric field gradients, 2 runs (11 atoms): 30 s (480 k-points) and 67 s (1,008 k-points) on 16 vCPUs (AMD EPYC).", "Our DFT code, r²SCAN single point (11 atoms, 480 k-points): 38 s on 16 vCPUs (AMD EPYC).", "Together these used 36 vCPU-minutes."]}}